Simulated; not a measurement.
{"step": "SiH2Br* → SiHBr* + H*", "face": "NbSi₂(10-12)", "about": "Part of a network of reactions for the thermal atomic layer deposition of NbSi2 on itself. The slab was cut from the crystal at rev-vdW-DF2's lattice (a = 4.810, c = 6.607 Å), and is 7.6 Å thick, with its lowest 52% of atoms held and Si outermost. In rev-vdW-DF2 it had the lowest surface energy, by only 1 to 3%, of 24 endings of 6 low-index faces that aren't polar, each in its smallest cell, at chemical potentials midway between those of the film's equilibria with its two neighbouring solids. In rev-vdW-DF2's tests of this slab with Cl, CO and an adatom, a finer k-mesh than the energies' moved an energy of adsorption by up to 0.006 eV (0.5%), a wider cell (where the site was the same) by 0.01 eV (1.0%), and more held layers by 0.03 eV (2.5%), where the percentages are of those energies' mean size.", "method": "Plane-wave PAW DFT in our DFT code. rev-vdW-DF2 made the structures and vibrations, from starts that learned potentials proposed, and r²SCAN+rVV10, optB88-vdW and RPBE are single points on those structures. optB88-vdW is close kin to rev-vdW-DF2, so their agreement shows little, and RPBE has no dispersion, so it binds large fragments too weakly. A star marks what is adsorbed. Each fragment is alone in its cell on a clean face, where a film that grows is crowded and rough. Energies are electronic, with no zero-point energy unless they say so. The slab is Nb27Si60, with its lowest 45 atoms held, in a cell of 1.53 nm² by 25 Å, with a dipole correction. Its k-mesh is 2×2 shifted for structures and 3×3 shifted for energies, which are extrapolated from a Gaussian smearing of 0.2 eV. Each energy had a search for lower electronic states. rev-vdW-DF2's also tested for a magnet, and the other methods have spin only where it found one. Wavenumbers are with the slab held still, so by the reduced mass the stretch of a bond to one of its atoms is too low, by up to about half where that atom is much the lighter. Reactants and products are each at their lowest found, and apart, from runs that aren't among those timed here. Atoms count as bonded within 1.22 times the sum of their covalent radii plus 0.1 Å, and hollows of different stacking aren't told apart.", "search": "The learned potential PET-MAD began 18 scans and 40 guesses with the bonds half made, and refined the lowest, which it also tried at 24 other places. Another learned potential climbed from 32 copies of the lowest tops. DFT tried 4 of the lowest paths, and a lower one may exist. Moves between sites and conformers are taken to be faster than the step. One calculator jumped between all these structures, which is the likely cause of any warning on its trajectory's energy.", "known_errors": ["Against 15 barriers of small molecules on Ru, Rh, Ir and NiAl, derived from measurements (three are those of functionals that match molecular beams, one of them RPBE), the mean absolute error was 0.41 eV (46% of the mean size) in rev-vdW-DF2, 0.50 (55%) in r²SCAN+rVV10, 0.35 (39%) in optB88-vdW and 0.16 (18%) in RPBE. On average rev-vdW-DF2 put the 7 from the gas 0.56 eV (77%) too low, the 5 splittings on the surface 0.29 eV (31%) too low and the 3 recombinations 0.28 eV (22%) too high. In rev-vdW-DF2, 29 differences between them of over 0.2 eV (0.87 on average) were 58% off, and 86% had the right sign. So rev-vdW-DF2 missed our pass mark (0.2 eV and 25%, with differences under 50% off and 85% right in sign). RPBE met it. Trends between faces are barely tested. No measured case had a halogen, a precursor or a large ligand, or was on Mo or a silicide.", "A random 162 steps were searched again on PET-MAD alone, about three times as hard and from another seed. In rev-vdW-DF2 its top was over 0.1 eV lower (about 14% of a typical barrier) in 24, and that much higher in 11. Only 10 of the lower ones were converged saddles that lead to the products, and those were at most 0.5 eV lower.", "As a test of the program alone, VASP made r²SCAN+rVV10 single points on the same structures for 1099 steps of smaller fragments without spin. Its barriers differed from our DFT code's by a mean 0.004 eV (0.6% of their mean size), and by at most 0.03."], "outcome": "The top is a saddle that was converged on DFT's forces, with a negative curvature along its mode. DFT relaxations from its two sides gave the structures before and after it. Those could stop at 0.05 eV/Å, so either may be a shelf and no true minimum.", "top_above_the_reactants_eV": {"rev-vdW-DF2": 0.04, "r²SCAN+rVV10": 0.04, "optB88-vdW": 0.06, "RPBE": 0.04, "range": "0.02 eV, of values near zero (0.02 eV without RPBE)"}, "reaction_energy_eV": {"rev-vdW-DF2": -0.35, "r²SCAN+rVV10": -0.4, "optB88-vdW": -0.36, "RPBE": -0.34, "range": "0.06 eV, 17% of their mean size (0.05 eV without RPBE)", "signs": "agree"}, "rates": {"about": "By transition-state theory, at kT/h over the highest in free energy of the top and the two sides, with no tunnelling, diffusion or count of equivalent paths. Where two fragments meet, a constant is per site, and is to be multiplied by both coverages. The adsorbate's atoms vibrate harmonically on a rigid slab, with imaginary modes and those under 50 cm⁻¹ raised to that, which understates the entropy of what is loosely bound.", "°C": [200, 300, 400], "forward": {"rev-vdW-DF2_zero_point_change_to_the_top_eV": -0.06, "rev-vdW-DF2_prefactor_over_the_top_at_300_°C_per_s": "1.1e+13", "log10_rate_constant_per_s": {"rev-vdW-DF2": [13.0, 13.1, 13.1], "r²SCAN+rVV10": [13.0, 13.1, 13.1], "optB88-vdW": [13.0, 13.1, 13.1], "RPBE": [13.0, 13.1, 13.1], "range": [0.0, 0.0, 0.0], "range_without_RPBE": [0.0, 0.0, 0.0]}}, "backward": {"rev-vdW-DF2_zero_point_change_to_the_top_eV": -0.05, "rev-vdW-DF2_prefactor_over_the_top_at_300_°C_per_s": "7.1e+12", "log10_rate_constant_per_s": {"rev-vdW-DF2": [8.8, 9.6, 10.1], "r²SCAN+rVV10": [8.4, 9.2, 9.8], "optB88-vdW": [8.7, 9.5, 10.1], "RPBE": [9.0, 9.8, 10.3], "range": [0.6, 0.6, 0.5], "range_without_RPBE": [0.4, 0.4, 0.3]}}}, "in_rev-vdW-DF2": {"apart": {"SiH2Br*": "Si to 2 Nb and 2 Si; H to 1 Nb (×2)", "H*": "H to 1 Nb and 1 Si", "SiHBr*": "Si to 2 Nb and 2 Si; H to 1 Nb"}, "along_the_path": {"before": {"eV_against_the_top_on_the_structures_mesh": -0.04, "parting_Si1–H3_Å": 1.73, "bonded": "Si to 2 Nb and 2 Si; H to 1 Nb (×2)"}, "top": {"eV_against_the_top_on_the_structures_mesh": 0.0, "parting_Si1–H3_Å": 1.99, "bonded": "Si to 2 Nb and 2 Si; H to 1 Nb (×2)"}, "after": {"eV_against_the_top_on_the_structures_mesh": -0.32, "parting_Si1–H3_Å": 2.6, "bonded": "Si to 2 Nb and 3 Si; H to 1 Nb and 1 Si (×2)"}}, "at_the_top": {"bonds_to_the_slab_Å": {"Si1–Si(s)": [2.44, 2.54], "Si1–Nb(s)": [2.59, 2.67], "H2–Nb(s)": [1.91], "H3–Nb(s)": [1.88]}, "own_bonds_Å": {"Si1–H2": 1.78, "Si1–Br4": 2.25}, "bader_charge_e": -0.69, "bader_charges_e": {"Si1": 0.83, "H2": -0.48, "H3": -0.4, "Br4": -0.63}, "work_function_eV": {"clean": 4.98, "with_it": 5.04}, "d_band_centre_of_the_bonded_atoms_when_clean_eV": 0.6, "largest_move_of_a_slab_atom_Å": 0.13, "wavenumbers_cm-1": "425i 46 49 129 224 259 429 454 805 897 1396 1439", "structure_Å": "Si1 0.00 0.00 0.47; H2 0.58 -1.67 0.65; H3 -1.65 -1.10 0.32; Br4 -0.37 0.20 2.68; Nb(s) -1.79 -0.46 -1.45; Nb(s) 1.21 -1.62 -1.15; Si(s) -0.92 2.09 -0.63; Si(s) 2.09 0.93 -0.38"}}, "notes": ["Past the top further bonds part, to give SiBr* + 2 H*, so the path doesn't end at the equation's products, and any backward rate follows only from detailed balance."], "run_times": ["a search for a fragment's poses with the learned potential PET-MAD (91 atoms): 216 s on 16 vCPUs (AMD EPYC).", "a search for a step's saddles with the learned potential PET-MAD (91 atoms): 1,075 s on 16 vCPUs (AMD EPYC).", "rev-vdW-DF2 search for a saddle and its ends in our DFT code, with the learned potential PET-MAD choosing the steps, 2 runs (91 atoms): 213 to 1,280 s each on 16 vCPUs (AMD EPYC, Intel Xeon).", "rev-vdW-DF2 relaxation of a slab in our DFT code (87 atoms): 33 s on 16 vCPUs (AMD EPYC).", "rev-vdW-DF2 single point on a slab in our DFT code, with a search for lower electronic states, 3 runs (87 to 91 atoms): 16 to 259 s each on 16 vCPUs (AMD EPYC).", "r²SCAN+rVV10 single point on a slab in our DFT code, with a search for lower electronic states, 2 runs (87 to 91 atoms): 89 to 100 s each on 16 vCPUs (AMD EPYC).", "optB88-vdW single point on a slab in our DFT code, with a search for lower electronic states, 2 runs (87 to 91 atoms): 48 to 60 s each on 16 vCPUs (AMD EPYC).", "RPBE single point on a slab in our DFT code, with a search for lower electronic states, 2 runs (87 to 91 atoms): 24 to 119 s each on 16 vCPUs (AMD EPYC, Intel Xeon).", "searches for saddles and their ends with a learned potential, and not DFT (91 atoms): 23 s on one shared H100.", "rev-vdW-DF2 force constants of an adsorbate by finite differences in our DFT code (91 atoms): 310 s on 16 vCPUs (AMD EPYC)."]}